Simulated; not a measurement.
{"formula": "ZnFe2O4", "space_group": "Fd-3m", "property": "a calculation that gave no result", "of": "the electronic and static permittivities, Born charges and optical vibrations at Γ", "method": {"name": "the dielectric response, starting from the crystal as relaxed in B3LYP", "program": "our DFT code", "in_general": "Perturbation theory gives the electronic permittivity and Born charges, without dispersion corrections. Where it can't take the ground state's functional, the crystal is relaxed in another. Harmonic vibrations give the ions' part. Against measurements, r²SCAN's electronic permittivity was typically 5% off (HSE06's 2%), at worst 31% high or 66% low, and the top frequency 3%. Across 120 crystals, r²SCAN's static permittivity was typically 4% off below 20, and 21% above. Our DFT code gives the electrons' response and force constants. A repeat uses VASP. Our own scripts take slopes where VASP gives only forces or Berry phases, impose symmetry and sum rules, find the modes, and apply Gonze and Lee's formulas."}, "notes": ["Its times may leave out other runs that it had begun."], "structure": {"origin_choice": 2, "cell": {"a": 8.51}, "sites": [["Zn", "8a", 0.125, 0.125, 0.125], ["Fe", "16d", 0.5, 0.5, 0.5], ["O", "32e", 0.2609, 0.2609, 0.2609]], "relaxed_in": "B3LYP", "starting_structure": "a measured one from the Crystallography Open Database"}, "notes_on_the_results": {"notes": ["It was stopped before it finished."]}, "run_times": {"this_calculation": ["Our DFT code, B3LYP DFPT Γ-point phonons with their ground state (28 atoms, 18 k-points, spin-polarised): 98 min on 16 vCPUs (Intel Xeon).", "Our DFT code, B3LYP single point (28 atoms, 36 k-points, spin-polarised): 5.9 min on 16 vCPUs (Intel Xeon).", "Our DFT code, B3LYP DFPT permittivity and Born charges with their ground state, unfinished (28 atoms, 36 k-points, spin-polarised): 5.0 h on 16 vCPUs (AMD EPYC).", "Together these used 108 vCPU-hours."]}}